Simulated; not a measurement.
{"formula": "GaTaO4", "space_group": "Pnc2", "property": "infrared spectrum", "method": {"name": "r²SCAN, from the harmonic vibrations at Γ and the Born charges", "program": "dft", "known_error": "In our tests of r²SCAN on 200 measured infrared and Raman lines of 41 crystals, half of the frequencies were within 1.6% and nine in ten within 7%, soft ones worst, but no intensity was compared with a measurement."}, "notes": ["By symmetry, the optical modes are 8A2, seen in Raman spectra alone; and 7A1 + 9B1 + 9B2, seen in both Raman and infrared spectra.", "Only a few kinds of bond are examined in naming a mode's motion, so it may also stretch others.", "The lines are at their harmonic, transverse frequencies. Stability away from Γ wasn't calculated. Intensities are areas, averaged over directions and for a mole of the formula as it's written. A relative one has the largest as 100, and is null where symmetry forbids the line. Brackets give the direction of the field that is absorbed. Only the main shares of the kinetic energy are given.", "The values leave out spin–orbit coupling.", "The remaining notes are on the crystal's structure and ground state.", "In a wide-gap oxide of Ti, V, Nb, Ta, Mo or W, the gap in r²SCAN is typically 0 to 15% below the measured edge of absorption, by our tests."], "caution": "Some of these results are doubtful; see the notes after them.", "values": {"infrared_active_lines": 25, "strongest_line_cm-1": 268, "its_intensity_km_per_mol": 984, "total_intensity_km_per_mol": 6955, "highest_polar_longitudinal_frequency_cm-1": 827, "lines": [{"frequency_cm-1": 116, "symmetry": "B1 (∥ a)", "relative_intensity": 11, "raman_active": true, "kinetic_energy": "Ta 50%, Ga 42%"}, {"frequency_cm-1": 132, "symmetry": "A1 (∥ c)", "relative_intensity": 1, "raman_active": true, "kinetic_energy": "Ga 57%, Ta 33%"}, {"frequency_cm-1": 146, "symmetry": "B2 (∥ b)", "relative_intensity": 2, "raman_active": true, "kinetic_energy": "Ta 84%"}, {"frequency_cm-1": 178, "symmetry": "B2 (∥ b)", "relative_intensity": 0, "raman_active": true, "kinetic_energy": "Ga 53%, Ta 40%"}, {"frequency_cm-1": 190, "symmetry": "A2", "relative_intensity": null, "raman_active": true, "kinetic_energy": "Ta 66%, Ga 26%"}, {"frequency_cm-1": 193, "symmetry": "B1 (∥ a)", "relative_intensity": 2, "raman_active": true, "kinetic_energy": "O 67%, Ga 23%"}, {"frequency_cm-1": 217, "symmetry": "B2 (∥ b)", "relative_intensity": 82, "raman_active": true, "kinetic_energy": "O 79%, Ga 17%"}, {"frequency_cm-1": 231, "symmetry": "B1 (∥ a)", "relative_intensity": 19, "raman_active": true, "kinetic_energy": "O 82%, Ga 17%"}, {"frequency_cm-1": 238, "symmetry": "A2", "relative_intensity": null, "raman_active": true, "kinetic_energy": "Ga 67%, Ta 26%"}, {"frequency_cm-1": 247, "symmetry": "B2 (∥ b)", "relative_intensity": 3, "raman_active": true, "kinetic_energy": "Ga 90%"}, {"frequency_cm-1": 263, "symmetry": "B1 (∥ a)", "relative_intensity": 44, "raman_active": true, "kinetic_energy": "O 58%, Ta 35%"}, {"frequency_cm-1": 268, "symmetry": "A1 (∥ c)", "relative_intensity": 100, "raman_active": true, "kinetic_energy": "O 78%, Ga 19%", "motion": "stretches Ga–O"}, {"frequency_cm-1": 325, "symmetry": "A1 (∥ c)", "relative_intensity": 16, "raman_active": true, "kinetic_energy": "O 96%"}, {"frequency_cm-1": 336, "symmetry": "B1 (∥ a)", "relative_intensity": 13, "raman_active": true, "kinetic_energy": "Ga 60%, O 21%, Ta 20%"}, {"frequency_cm-1": 342, "symmetry": "B2 (∥ b)", "relative_intensity": 2, "raman_active": true, "kinetic_energy": "O 99%"}, {"frequency_cm-1": 342, "symmetry": "A2", "relative_intensity": null, "raman_active": true, "kinetic_energy": "O 95%"}, {"frequency_cm-1": 360, "symmetry": "B1 (∥ a)", "relative_intensity": 1, "raman_active": true, "kinetic_energy": "O 66%, Ga 23%", "motion": "stretches Ga–O"}, {"frequency_cm-1": 417, "symmetry": "A1 (∥ c)", "relative_intensity": 14, "raman_active": true, "kinetic_energy": "O 99%", "motion": "stretches Ga–O"}, {"frequency_cm-1": 426, "symmetry": "A2", "relative_intensity": null, "raman_active": true, "kinetic_energy": "O 98%"}, {"frequency_cm-1": 429, "symmetry": "B1 (∥ a)", "relative_intensity": 39, "raman_active": true, "kinetic_energy": "O 90%", "motion": "stretches Ga–O and Ta–O"}, {"frequency_cm-1": 462, "symmetry": "A2", "relative_intensity": null, "raman_active": true, "kinetic_energy": "O 97%", "motion": "stretches Ga–O"}, {"frequency_cm-1": 467, "symmetry": "B2 (∥ b)", "relative_intensity": 32, "raman_active": true, "kinetic_energy": "O 97%", "motion": "stretches Ta–O"}, {"frequency_cm-1": 471, "symmetry": "A1 (∥ c)", "relative_intensity": 27, "raman_active": true, "kinetic_energy": "O 99%", "motion": "stretches Ta–O"}, {"frequency_cm-1": 491, "symmetry": "B2 (∥ b)", "relative_intensity": 82, "raman_active": true, "kinetic_energy": "O 93%", "motion": "stretches Ga–O"}, {"frequency_cm-1": 514, "symmetry": "B2 (∥ b)", "relative_intensity": 46, "raman_active": true, "kinetic_energy": "O 98%", "motion": "stretches Ga–O and Ta–O"}, {"frequency_cm-1": 548, "symmetry": "B1 (∥ a)", "relative_intensity": 89, "raman_active": true, "kinetic_energy": "O 93%", "motion": "stretches Ta–O"}, {"frequency_cm-1": 584, "symmetry": "A2", "relative_intensity": null, "raman_active": true, "kinetic_energy": "O 99%", "motion": "stretches Ga–O"}, {"frequency_cm-1": 632, "symmetry": "A1 (∥ c)", "relative_intensity": 43, "raman_active": true, "kinetic_energy": "O 98%", "motion": "stretches Ta–O"}, {"frequency_cm-1": 653, "symmetry": "A2", "relative_intensity": null, "raman_active": true, "kinetic_energy": "O 97%", "motion": "stretches Ta–O"}, {"frequency_cm-1": 681, "symmetry": "B2 (∥ b)", "relative_intensity": 27, "raman_active": true, "kinetic_energy": "O 98%", "motion": "stretches Ta–O and Ga–O"}, {"frequency_cm-1": 726, "symmetry": "B1 (∥ a)", "relative_intensity": 5, "raman_active": true, "kinetic_energy": "O 95%", "motion": "stretches Ta–O"}, {"frequency_cm-1": 744, "symmetry": "A1 (∥ c)", "relative_intensity": 8, "raman_active": true, "kinetic_energy": "O 100%", "motion": "stretches Ta–O"}, {"frequency_cm-1": 869, "symmetry": "A2", "relative_intensity": null, "raman_active": true, "kinetic_energy": "O 99%", "motion": "stretches Ta–O"}]}, "structure": {"cell": {"a": 4.935, "b": 4.637, "c": 5.575}, "sites": [["Ga", "2a", 0, 0, 0], ["Ta", "2b", 0.5, 0, 0.3548], ["O", "4c", 0.1776, 0.2294, 0.2796], ["O", "4c", 0.3289, 0.7246, 0.5561]], "relaxed_in": "r²SCAN", "starting_structure": "a calculated one from the Materials Project"}, "ground_state": {"method": "r²SCAN", "program": "dft", "energy_above_hull_meV_per_atom": 27, "magnetic_order": "none"}, "notes_on_the_results": {"notes": ["The second strongest line, at 548 cm⁻¹, is 89% as strong as the strongest, so a small error could make them change places.", "The Born charges, as means over directions and each element's atoms, are 3.73 for Ga, 6.35 for Ta and −2.52 for O. A line's dipole needn't follow from the mean Born charges, since their principal values run from −4.55 to −1.24 for O.", "The remaining notes are on the crystal's structure and ground state.", "The crystal lies 27 meV per atom above another structure of this formula, one built by analogy with a form of InTaO₄, in space group P2/c."]}, "run_times": {"this_property": ["r²SCAN DFPT Γ-point phonons, permittivity and Born charges with their ground state (12 atoms, 72 k-points, further k-points of its own for the field's response): 70 s on 4 vCPUs (Intel Xeon 6975P-C)."]}}